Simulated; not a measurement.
{"formula": "Ag2AuSiS4", "space_group": "I-42m", "property": "electric field gradients and quadrupole couplings", "method": {"name": "r²SCAN", "program": "dft", "known_error": "These runs use's own PAW data, which differ from the ground state's."}, "notes": ["The gradients are for atoms at rest. Vzz is the tensor's principal value of largest size. A coupling is the size of eQVzz/h, for the isotope's tabulated quadrupole moment Q (Stone, IAEA, INDC(NDS)-0833, 2021).", "Spin–orbit coupling is left out, which can move the gradients at and beside Au. In our tests it moved some heavy elements' by next to nothing, and Bi's in Bi₂Se₃ by over half."], "caution": "Some of these results are doubtful; see the notes after them.", "structure": {"cell": {"a": 5.549, "c": 11.182}, "sites": [["Ag", "4d", 0, 0.5, 0.25], ["Au", "2a", 0, 0, 0], ["Si", "2b", 0, 0, 0.5], ["S", "8i", 0.2224, 0.2224, 0.3908]], "relaxed_in": "r²SCAN", "starting_structure": "a calculated one from the Alexandria database"}, "values": {"sites": {"Ag": {"Vzz_1e21_V_per_m2": -4.43, "asymmetry": 0.0}, "Au": {"Vzz_1e21_V_per_m2": 10.9, "asymmetry": 0.0, "Vzz_axis": "along c", "isotope": "197Au", "quadrupole_coupling_size_MHz": 144, "highest_NQR_line_MHz": 72.2}, "Si": {"Vzz_1e21_V_per_m2": 0.1, "asymmetry": 0.0}, "S": {"Vzz_1e21_V_per_m2": -8.17, "asymmetry": 0.89, "isotope": "33S", "quadrupole_coupling_size_MHz": 13.7, "highest_NQR_line_MHz": 7.71}}}, "ground_state": {"method": "r²SCAN", "program": "dft", "energy_above_hull_meV_per_atom": 92, "magnetic_order": "none"}, "notes_on_the_results": {"notes": ["By Löwdin's projections in the DFT code, Au's d orbitals hold 9.67 electrons, and dxy + dx²−y² − (dxz + dyz)/2 − dz² is −0.15, with z along the axis of Vzz. These counts move charge from anions to cations, so they compare only between sites with like neighbours, and to about 0.03 electron. A positive imbalance makes Vzz more positive, but uneven p orbitals, which aren't counted, often outweigh it.", "The gradient at Au is less sure than the known error says. Those of linear gold(I) were 11 to 38% too small, and those of square-planar gold(III) up to 1.9 mm/s off, most of all where the measured one is near zero.", "At Ag, Si and S, a coarser mesh of k-points may change the gradient by up to a quarter, or by 0.04 × 10²¹ V/m² where it is small.", "Where the asymmetry is near 1, Vzz's sign and axis say little."]}, "run_times": {"this_property": ["r²SCAN single point with electric field gradients (8 atoms, 2,304 k-points): 52 s on 4 vCPUs (Intel Xeon).", "r²SCAN single point with electric field gradients on a coarser k-mesh as a check (8 atoms, 1,024 k-points): 71 s on 4 vCPUs (Intel Xeon).", "r²SCAN single point (8 atoms, 600 k-points): 27 s on 4 vCPUs (AMD EPYC).", "Together these used 10 vCPU-minutes."]}}